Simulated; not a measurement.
{"material": "amorphous Si₀.₆Ca₀.₄O₁.₆ on monolayer MoS₂", "family": "amorphous insulators on monolayer channels", "design": {"channel": "MoS2", "host": "Si", "guest": "Ca", "share": 0.4, "nitrogen": 0}, "what": "one periodic stack of amorphous Si₀.₆Ca₀.₄O₁.₆ and monolayer MoS₂, with two interfaces", "formula": "Ca20Mo12H8O84S24Si30", "method": "A stack is periodic, with one perfect trigonal prismatic sheet of 12 formula units between the two faces of a film of the insulator. The film was melted and quenched alone by the learned potential PET-MAD, with every mass set to 25 u, and four hydrogens on each face, which extra anions balance (two H₂O in an oxide). Restraints kept it within 21 Å, the anions apart, and each hydrogen on an anion near its face. That potential, with D3's dispersion, laid the sheet on the film and set the stack's height. Then r²SCAN+rVV10 relaxed its atoms for up to about eight steps at Γ, and r²SCAN at one other k-point lined up the sheet and the film's middle by the potentials at their atoms. The insulator's edges are medians over 6 cells of the glass alone, which PET-MAD quenched and r²SCAN relaxed. They are from PBE0 with 1/ε∞ of exact exchange, in one snapshot of PET-MAD's zero-point and 300 K vibrations. The sheet is cut from the 2H crystal, as r²SCAN+rVV10 relaxes that. Its edges are the free sheet's in HSE06, each moved as spin–orbit coupling moves r²SCAN's. The code is our DFT code, but for the crystal, the spin–orbit shifts and the glass's ε∞, which are VASP's.", "check_against_measurements": {"summary": "This method failed its check, against 20 barriers for holes by photoemission on MoS₂ and WS₂ of one or more layers. A change of insulator was 1.31 eV off (root mean square), where 0.5 was allowed and predicting no change gives 1.28. The values were 1.0 eV off, and the worst, one each of TiO₂ and ZnO, 2.5 eV. Three changes of channel on silica were 0.95 eV off, against 0.57. Six conduction edges by internal photoemission were from 0.4 eV too low to 1.4 eV too high. These figures are from before hydrogen was tethered to the anions in the melt. The channel's gap, which the barrier for electrons subtracts, is unchecked, as are the density, the permittivity and the bonds.", "properties": {}}, "caveats": ["The barriers rest on the dipoles of the film's faces, which the potential and the assumed amount of hydrogen set, and the standard errors leave that out. The potential feels no long-range field, and nothing keeps a film unpolarised. So a stack's barriers are for the film's middle, between faces whose own can differ by 2 eV. An insulator that is grown on a sheet may meet it quite differently, and its screening of the sheet's gap isn't included.", "A stack has a gap if r²SCAN gives it over 0.3 eV at its one k-point. The others are averaged in, and the mean is unsound if they are the majority.", "By our own rule, a cell is partly crystallised if its cations' strongest Bragg peak is over half a perfect crystal's. Glassy ones have 0.15 to 0.4 of it, and some lie between.", "The hybrid's gaps of these glasses can miss those of real films by about 2 eV either way. Silica's is 9.9 eV against a measured 8.9 (Afanas'ev and Stesmans, 2000).", "The quick quench leaves defects in some films, such as molecules of water, or silicon with under four anions."], "against_photoemission": "This very pair wasn't compared. In the check's SiO₂ on monolayer MoS₂, the insulator's conduction edge over the channel's valence edge is 1.41 eV above one group's measured value. In the check's SiO₂ on multilayer MoS₂, the insulator's conduction edge over the channel's valence edge is 0.97 eV above one group's measured value. This design may miss by another amount.", "this_stack": {"electron_barrier_ev": 2.886, "hole_barrier_ev": 2.91, "r2scan_gap_at_one_k_point_ev": 2.035}, "mean_of_all_stacks": {"electron_barrier_ev": 3.211, "hole_barrier_ev": 2.586, "percent_with_a_gap": 100.0}, "partly_crystallised": false, "strongest_bragg_peak_of_the_cations": 0.156, "closest_pair_across_without_hydrogen": {"atoms": "S–O", "angstrom": 2.88}, "hydrogens_on_no_anion": 0, "oxygens_with_two_or_more_hydrogens": 1, "silicons_with_under_four_anions": 0, "quench_ps": 13.8, "structure_from_learned_potential": {"lattice_angstrom": [[11.0, 0.0, 0.0], [-5.5, 9.526, 0.0], [0.0, 0.0, 27.051]], "sites_fractional": [["Mo", 0.1813, 0.6868, 0.054], ["S", 0.8479, 0.3546, 0.9969], ["S", 0.8472, 0.3535, 0.1121], ["Mo", 0.3475, 0.0202, 0.0539], ["S", 0.014, 0.6882, 0.9973], ["S", 0.016, 0.6876, 0.1121], ["Mo", 0.1818, 0.1874, 0.0552], ["S", 0.8497, 0.8552, 0.9973], ["S", 0.8483, 0.8549, 0.1123], ["Mo", 0.3481, 0.5202, 0.0541], ["S", 0.0148, 0.1866, 0.9973], ["S", 0.0142, 0.1878, 0.1123], ["Mo", 0.5143, 0.8533, 0.0539], ["S", 0.1813, 0.5199, 0.9964], ["S", 0.1813, 0.5205, 0.1113], ["Mo", 0.5145, 0.3536, 0.0543], ["S", 0.1813, 0.0225, 0.9976], ["S", 0.1837, 0.0217, 0.1125], ["Mo", 0.6815, 0.688, 0.0539], ["S", 0.3468, 0.3533, 0.997], ["S", 0.3492, 0.3552, 0.1123], ["Mo", 0.8486, 0.021, 0.0546], ["S", 0.5149, 0.6867, 0.9964], ["S", 0.5138, 0.6873, 0.1111], ["Mo", 0.6814, 0.187, 0.0541], ["S", 0.3467, 0.8532, 0.9965], ["S", 0.3478, 0.8539, 0.1113], ["Mo", 0.8486, 0.5205, 0.0546], ["S", 0.515, 0.1868, 0.9965], ["S", 0.5135, 0.1854, 0.1109], ["Mo", 0.0164, 0.8556, 0.055], ["S", 0.683, 0.5212, 0.9973], ["S", 0.6821, 0.5228, 0.1108], ["Mo", 0.0138, 0.3535, 0.0543], ["S", 0.683, 0.0207, 0.9969], ["S", 0.6807, 0.0203, 0.1115], ["O", 0.4365, 0.4913, 0.3861], ["O", 0.8027, 0.193, 0.3536], ["O", 0.6685, 0.7993, 0.4856], ["O", 0.4878, 0.9887, 0.5704], ["Ca", 0.0591, 0.4263, 0.6511], ["O", 0.5079, 0.333, 0.637], ["O", 0.9734, 0.7651, 0.6193], ["Si", 0.5777, 0.5471, 0.8761], ["O", 0.4399, 0.5378, 0.7175], ["O", 0.006, 0.5434, 0.8968], ["Ca", 0.4475, 0.5792, 0.4713], ["O", 0.7704, 0.2896, 0.441], ["O", 0.0257, 0.9726, 0.3821], ["Ca", 0.6563, 0.5132, 0.3962], ["O", 0.8167, 0.4305, 0.8261], ["Si", 0.9421, 0.6025, 0.6255], ["O", 0.6737, 0.2394, 0.2799], ["O", 0.5405, 0.4336, 0.4687], ["O", 0.0688, 0.8215, 0.3192], ["O", 0.0487, 0.4055, 0.8265], ["Ca", 0.3686, 0.2918, 0.8291], ["O", 0.7695, 0.5071, 0.6325], ["O", 0.6561, 0.471, 0.2864], ["Si", 0.2221, 0.5272, 0.2623], ["O", 0.1379, 0.1219, 0.2294], ["Si", 0.5558, 0.44, 0.2383], ["Si", 0.0103, 0.0265, 0.437], ["O", 0.0713, 0.7246, 0.7875], ["O", 0.3516, 0.6657, 0.523], ["Si", 0.8397, 0.1443, 0.7355], ["Ca", 0.6317, 0.5518, 0.6869], ["Si", 0.8031, 0.79, 0.5034], ["Si", 0.2352, 0.8329, 0.8014], ["Ca", 0.2888, 0.1533, 0.6373], ["O", 0.5046, 0.9617, 0.3995], ["Ca", 0.142, 0.8441, 0.7042], ["O", 0.7473, 0.1571, 0.5326], ["O", 0.1087, 0.8798, 0.8986], ["Si", 0.3435, 0.8732, 0.6015], ["O", 0.6562, 0.3841, 0.5496], ["Ca", 0.9159, 0.9934, 0.2261], ["Ca", 0.2365, 0.5708, 0.8731], ["O", 0.7786, 0.6285, 0.5034], ["O", 0.3241, 0.856, 0.7507], ["O", 0.5527, 0.2775, 0.7967], ["Si", 0.1325, 0.1782, 0.7253], ["O", 0.5366, 0.5497, 0.5521], ["O", 0.1704, 0.1501, 0.8664], ["O", 0.7314, 0.0024, 0.7039], ["Si", 0.6557, 0.0953, 0.5813], ["O", 0.357, 0.6501, 0.233], ["Si", 0.1259, 0.5697, 0.4193], ["O", 0.9066, 0.0865, 0.4289], ["O", 0.4936, 0.7428, 0.3565], ["Si", 0.2474, 0.7188, 0.5081], ["Si", 0.9631, 0.9018, 0.6001], ["Ca", 0.2164, 0.0151, 0.5092], ["O", 0.9593, 0.9192, 0.8346], ["Ca", 0.3267, 0.2263, 0.3888], ["Ca", 0.9562, 0.1447, 0.8401], ["Ca", 0.6382, 0.1599, 0.8406], ["Ca", 0.9747, 0.1276, 0.3387], ["O", 0.7021, 0.9919, 0.6088], ["O", 0.1111, 0.0238, 0.5804], ["O", 0.8459, 0.1279, 0.2655], ["O", 0.7739, 0.1283, 0.7888], ["O", 0.5945, 0.9806, 0.3069], ["O", 0.2612, 0.5296, 0.321], ["Ca", 0.8995, 0.6917, 0.8634], ["O", 0.8396, 0.2486, 0.8852], ["Ca", 0.5406, 0.7424, 0.5774], ["O", 0.977, 0.1204, 0.746], ["O", 0.5888, 0.594, 0.2179], ["Si", 0.3702, 0.5798, 0.3653], ["O", 0.3952, 0.3432, 0.2529], ["Si", 0.2246, 0.2579, 0.2623], ["O", 0.3018, 0.8374, 0.4647], ["O", 0.8318, 0.8421, 0.5614], ["Ca", 0.426, 0.7515, 0.7086], ["Si", 0.8429, 0.3314, 0.3884], ["Si", 0.9357, 0.8392, 0.3424], ["O", 0.9092, 0.9606, 0.6464], ["O", 0.6506, 0.5428, 0.8218], ["O", 0.0895, 0.5519, 0.2562], ["O", 0.0125, 0.4172, 0.3987], ["O", 0.3212, 0.8285, 0.3247], ["O", 0.8889, 0.91, 0.3007], ["O", 0.422, 0.1088, 0.4633], ["O", 0.425, 0.5291, 0.8656], ["O", 0.2927, 0.7831, 0.8478], ["O", 0.5093, 0.9682, 0.8876], ["O", 0.1664, 0.1362, 0.4551], ["O", 0.5317, 0.2811, 0.356], ["Si", 0.6455, 0.3559, 0.6102], ["Si", 0.6571, 0.3457, 0.3179], ["O", 0.8987, 0.2886, 0.7058], ["O", 0.2673, 0.9636, 0.3885], ["O", 0.1144, 0.6861, 0.3879], ["O", 0.1752, 0.0674, 0.7096], ["O", 0.2945, 0.9534, 0.638], ["Si", 0.7306, 0.1348, 0.2973], ["O", 0.7529, 0.4967, 0.7411], ["O", 0.3744, 0.7606, 0.6278], ["Ca", 0.9788, 0.5023, 0.7548], ["O", 0.1876, 0.303, 0.6795], ["O", 0.6393, 0.7622, 0.658], ["Si", 0.1183, 0.9888, 0.8527], ["O", 0.104, 0.5873, 0.4795], ["O", 0.9541, 0.8917, 0.4762], ["O", 0.2371, 0.3078, 0.7646], ["O", 0.6012, 0.3613, 0.1974], ["Si", 0.3829, 0.9783, 0.4302], ["O", 0.1747, 0.3711, 0.2442], ["O", 0.7996, 0.4254, 0.3536], ["O", 0.5354, 0.3802, 0.8945], ["O", 0.023, 0.6087, 0.6759], ["O", 0.9787, 0.517, 0.5855], ["Si", 0.188, 0.8238, 0.3531], ["O", 0.2254, 0.8028, 0.5546], ["O", 0.2807, 0.5856, 0.415], ["Si", 0.2773, 0.4355, 0.7228], ["O", 0.2399, 0.9852, 0.8167], ["Ca", 0.8626, 0.3941, 0.5146], ["O", 0.6768, 0.2263, 0.6163], ["O", 0.8227, 0.7101, 0.3725], ["Si", 0.9293, 0.4054, 0.8634], ["Si", 0.7481, 0.9272, 0.6553], ["O", 0.2004, 0.5258, 0.7214], ["Si", 0.6862, 0.4317, 0.7934], ["Si", 0.6199, 0.494, 0.5198], ["O", 0.7035, 0.6643, 0.9066], ["Si", 0.4788, 0.8788, 0.3452], ["Ca", 0.7083, 0.0526, 0.4575], ["O", 0.2018, 0.2323, 0.3216], ["H", 0.6083, 0.2835, 0.2105], ["H", 0.4403, 0.6413, 0.2318], ["H", 0.5755, 0.6005, 0.1829], ["H", 0.1026, 0.6442, 0.2613], ["H", 0.5152, 0.9489, 0.9218], ["H", 0.4988, 0.3566, 0.9276], ["H", 0.4174, 0.8874, 0.8727], ["H", 0.1839, 0.858, 0.8987]]}, "structure_after_r2scan": {"lattice_angstrom": [[11.0, 0.0, 0.0], [-5.5, 9.526, 0.0], [0.0, 0.0, 27.051]], "sites_fractional": [["Mo", 0.1893, 0.7092, 0.0558], ["S", 0.8553, 0.3765, 0.9981], ["S", 0.8565, 0.376, 0.114], ["Mo", 0.3556, 0.0423, 0.0557], ["S", 0.022, 0.709, 0.9986], ["S", 0.0239, 0.7097, 0.114], ["Mo", 0.1893, 0.2091, 0.0564], ["S", 0.858, 0.8769, 0.9978], ["S", 0.856, 0.8762, 0.1135], ["Mo", 0.3565, 0.543, 0.0556], ["S", 0.0233, 0.2095, 0.9979], ["S", 0.0224, 0.21, 0.1137], ["Mo", 0.5224, 0.8758, 0.0557], ["S", 0.1898, 0.5428, 0.9976], ["S", 0.1895, 0.5424, 0.1132], ["Mo", 0.5233, 0.3761, 0.056], ["S", 0.1895, 0.0438, 0.9984], ["S", 0.1906, 0.0431, 0.114], ["Mo", 0.6897, 0.7102, 0.0549], ["S", 0.3554, 0.3753, 0.9984], ["S", 0.3567, 0.3767, 0.1138], ["Mo", 0.8568, 0.0435, 0.0556], ["S", 0.5228, 0.7097, 0.9973], ["S", 0.523, 0.7093, 0.1132], ["Mo", 0.69, 0.2099, 0.056], ["S", 0.355, 0.8755, 0.9979], ["S", 0.3559, 0.8757, 0.1135], ["Mo", 0.8565, 0.5426, 0.0564], ["S", 0.5231, 0.2087, 0.9981], ["S", 0.5218, 0.2084, 0.1133], ["Mo", 0.0241, 0.8768, 0.0562], ["S", 0.6909, 0.5429, 0.9984], ["S", 0.6897, 0.5454, 0.1126], ["Mo", 0.0221, 0.3759, 0.0555], ["S", 0.69, 0.0434, 0.9981], ["S", 0.6895, 0.0423, 0.1135], ["O", 0.4231, 0.4761, 0.3813], ["O", 0.7928, 0.1831, 0.3529], ["O", 0.6685, 0.7994, 0.4839], ["O", 0.4871, 0.9655, 0.5701], ["Ca", 0.0595, 0.4228, 0.6508], ["O", 0.5011, 0.3315, 0.6322], ["O", 0.9677, 0.7552, 0.616], ["Si", 0.5751, 0.5512, 0.8744], ["O", 0.4349, 0.527, 0.7178], ["O", 0.0018, 0.5406, 0.8968], ["Ca", 0.4422, 0.5681, 0.4699], ["O", 0.7567, 0.2654, 0.4438], ["O", 0.0395, 0.9981, 0.3809], ["Ca", 0.6557, 0.5332, 0.3858], ["O", 0.8122, 0.4261, 0.8266], ["Si", 0.9366, 0.5933, 0.6243], ["O", 0.6576, 0.2237, 0.2809], ["O", 0.5642, 0.45, 0.4618], ["O", 0.076, 0.8344, 0.3218], ["O", 0.0425, 0.3988, 0.8273], ["Ca", 0.3674, 0.2917, 0.8312], ["O", 0.764, 0.498, 0.6312], ["O", 0.6126, 0.438, 0.2962], ["Si", 0.2464, 0.542, 0.2583], ["O", 0.1187, 0.1277, 0.2211], ["Si", 0.5536, 0.4226, 0.2394], ["Si", 0.013, 0.0402, 0.4372], ["O", 0.0691, 0.7181, 0.787], ["O", 0.336, 0.6354, 0.5252], ["Si", 0.8375, 0.1373, 0.736], ["Ca", 0.6266, 0.5423, 0.6865], ["Si", 0.8054, 0.7954, 0.5028], ["Si", 0.233, 0.8264, 0.8012], ["Ca", 0.287, 0.1447, 0.6381], ["O", 0.5058, 0.9622, 0.3993], ["Ca", 0.1396, 0.8348, 0.7036], ["O", 0.7476, 0.1435, 0.5344], ["O", 0.1045, 0.8767, 0.8999], ["Si", 0.3369, 0.859, 0.5997], ["O", 0.6589, 0.3849, 0.5461], ["Ca", 0.9007, 0.9899, 0.2237], ["Ca", 0.2297, 0.5646, 0.8727], ["O", 0.7911, 0.6389, 0.5047], ["O", 0.3211, 0.85, 0.75], ["O", 0.5473, 0.2716, 0.7989], ["Si", 0.1288, 0.169, 0.726], ["O", 0.5387, 0.5472, 0.5467], ["O", 0.169, 0.1457, 0.8669], ["O", 0.7278, 0.9904, 0.707], ["Si", 0.6514, 0.0833, 0.5821], ["O", 0.3929, 0.6802, 0.2422], ["Si", 0.1122, 0.5561, 0.4185], ["O", 0.9072, 0.0965, 0.4289], ["O", 0.477, 0.7303, 0.3595], ["Si", 0.2433, 0.7, 0.5074], ["Si", 0.9575, 0.8947, 0.6008], ["Ca", 0.2049, 0.012, 0.5097], ["O", 0.9595, 0.9151, 0.8343], ["Ca", 0.305, 0.2122, 0.3828], ["Ca", 0.9528, 0.1394, 0.8413], ["Ca", 0.6338, 0.1527, 0.8414], ["Ca", 0.9823, 0.1452, 0.3339], ["O", 0.7023, 0.9884, 0.6125], ["O", 0.1058, 0.0196, 0.5824], ["O", 0.8405, 0.1299, 0.2639], ["O", 0.7749, 0.13, 0.7895], ["O", 0.5927, 0.9649, 0.3071], ["O", 0.2466, 0.5223, 0.3187], ["Ca", 0.8955, 0.6893, 0.8631], ["O", 0.8342, 0.2447, 0.8866], ["Ca", 0.5323, 0.7316, 0.5778], ["O", 0.9743, 0.1131, 0.7474], ["O", 0.575, 0.577, 0.2246], ["Si", 0.3534, 0.5652, 0.364], ["O", 0.3939, 0.2982, 0.2381], ["Si", 0.231, 0.2576, 0.2522], ["O", 0.3192, 0.8078, 0.4615], ["O", 0.8301, 0.8469, 0.5609], ["Ca", 0.4187, 0.7398, 0.7086], ["Si", 0.8215, 0.3125, 0.3908], ["Si", 0.9472, 0.859, 0.343], ["O", 0.9015, 0.9435, 0.6492], ["O", 0.6469, 0.5392, 0.8209], ["O", 0.1163, 0.5647, 0.2436], ["O", 0.9918, 0.4078, 0.3974], ["O", 0.3188, 0.8316, 0.3266], ["O", 0.8974, 0.9237, 0.3002], ["O", 0.4154, 0.0782, 0.474], ["O", 0.42, 0.5267, 0.8632], ["O", 0.2929, 0.7762, 0.8466], ["O", 0.5175, 0.9525, 0.8865], ["O", 0.1694, 0.1471, 0.4563], ["O", 0.4923, 0.217, 0.3568], ["Si", 0.6394, 0.3512, 0.6065], ["Si", 0.6205, 0.3074, 0.3227], ["O", 0.8958, 0.2789, 0.7045], ["O", 0.2563, 0.9474, 0.3977], ["O", 0.1065, 0.6747, 0.3864], ["O", 0.1719, 0.0585, 0.71], ["O", 0.2901, 0.9436, 0.6351], ["Si", 0.7207, 0.1235, 0.2973], ["O", 0.7466, 0.4857, 0.7408], ["O", 0.3592, 0.7423, 0.6276], ["Ca", 0.9719, 0.4923, 0.7548], ["O", 0.1828, 0.294, 0.6803], ["O", 0.6293, 0.7516, 0.6581], ["Si", 0.1178, 0.9847, 0.8532], ["O", 0.0946, 0.5765, 0.4786], ["O", 0.9554, 0.9019, 0.475], ["O", 0.2337, 0.2986, 0.7654], ["O", 0.654, 0.3935, 0.2032], ["Si", 0.3817, 0.9617, 0.4349], ["O", 0.2253, 0.3997, 0.2344], ["O", 0.7615, 0.3984, 0.3587], ["O", 0.5374, 0.3887, 0.8963], ["O", 0.0167, 0.6011, 0.6752], ["O", 0.9743, 0.5067, 0.585], ["Si", 0.1856, 0.8213, 0.3565], ["O", 0.2235, 0.7927, 0.5511], ["O", 0.26, 0.5566, 0.4139], ["Si", 0.2722, 0.426, 0.7236], ["O", 0.2389, 0.9782, 0.8179], ["Ca", 0.8584, 0.3768, 0.5153], ["O", 0.6615, 0.2159, 0.6134], ["O", 0.8342, 0.7329, 0.3745], ["Si", 0.9239, 0.4008, 0.8642], ["Si", 0.7422, 0.9161, 0.6577], ["O", 0.1959, 0.5172, 0.7223], ["Si", 0.6815, 0.4254, 0.7939], ["Si", 0.6317, 0.5006, 0.5154], ["O", 0.6998, 0.6761, 0.9028], ["Si", 0.4742, 0.873, 0.3466], ["Ca", 0.7007, 0.0346, 0.4603], ["O", 0.2071, 0.2379, 0.3116], ["H", 0.6723, 0.3207, 0.2142], ["H", 0.4695, 0.6612, 0.2383], ["H", 0.5717, 0.5899, 0.1894], ["H", 0.1302, 0.6578, 0.2466], ["H", 0.5543, 0.9117, 0.9092], ["H", 0.5, 0.3697, 0.9295], ["H", 0.425, 0.8747, 0.8712], ["H", 0.1802, 0.8561, 0.9021]]}, "definitions": "The barrier for holes is the channel's valence edge less the insulator's, and that for electrons is the insulator's conduction edge less the channel's. By our own rule, the glass's valence edge passes over one filled level for every 20 anions, which in oxides usually puts it 0.2 to 0.7 eV under the highest, and with nitrogen can put it further. Its conduction edge passes over up to as many empty levels that are spread over fewer than ten atoms.", "run_times": ["r²SCAN and HSE06 on the channel in our DFT code, 2 runs (3 to 12 atoms): 8 to 30 s each on 16 vCPUs (AMD EPYC, Intel Xeon).", "melt, quench and vibrations of the glass with PET-MAD, 6 runs (117 atoms): 1,856 to 2,880 s each on 4 vCPUs (AMD EPYC).", "r²SCAN relaxation of the glass in our DFT code, 6 runs (117 atoms): 149 to 402 s each on 16 vCPUs (AMD EPYC).", "levels of the glass in our DFT code, once with HSE06 and twice with dielectric-dependent PBE0, 6 runs (117 atoms): 276 to 575 s each on 16 vCPUs (AMD EPYC).", "melt and quench of the film with PET-MAD, 16 runs (142 atoms): 2,393 to 6,678 s each on 4 vCPUs (AMD EPYC).", "relaxation of the sheet on the film with PET-MAD and D3, 16 runs (178 atoms): 488 to 1,239 s each on 4 vCPUs (AMD EPYC).", "r²SCAN+rVV10 relaxation of the stack in our DFT code, 16 runs (178 atoms): 70 to 119 s each on 16 vCPUs (AMD EPYC, Intel Xeon)."]}